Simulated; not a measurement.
{"material": "PtSn₂ on InAs(001)", "family": "metallic compounds on III–V and II–VI semiconductors", "design": {"semiconductor": "InAs", "face": "(001)", "contact": "PtSn2"}, "name": "PtSn₂ on InAs(001)", "semiconductor": "InAs", "semiconductor_face": "(001)", "contact": "PtSn2", "contact_structure": "relaxed from COD 1539835", "contact_space_group": "Fm-3m", "spin": "none, so any magnetic order is left out", "terminating_element": null, "segregated_element": null, "method": "Periodic cells of alternating semiconductor and contact, each with two interfaces and its own orientation of the contact, which takes the strain. The learned potential PET-MAD chose each cell's endings and arrangement. Our DFT code then relaxed all but the semiconductor's middle in r²SCAN (PAW, 480 eV). A barrier joins r²SCAN's Fermi level to the bulk's HSE06 band edges through the electrostatic potential in that middle, with spin–orbit coupling in the valence edge. It and the interface energy are means of the cell's two interfaces. The interface energy is against the bulk semiconductor and the strained contact, whose strain energy is the learned potential's, at the chemical potentials given, which are in the middle of any range that is left free, and against the pure element for any added atoms. That with no reservoir has each cell at the potentials that favour it least, of those that the two crystals allow. A relaxation has settled once its forces are under 0.12 eV/Å and the next step promises under 0.03 eV, or once they are under 0.35 eV/Å and two steps have gained under 0.03 eV.", "check_against_measurements": {"summary": "This method failed its comparison with measurements on such contacts. Against 47 published barriers of cleanly laid contacts on III–V crystals, nearly all pure metals and two on an antimony-covered face, it was 0.30 eV off (root mean square), and 0.19 eV too low on average. The difference between two contacts on one crystal was 0.22 eV off, which is worse than the 0.17 eV of predicting none, though the difference between two semiconductors under one metal did beat that. These compounds, the ordered alloys and interface energies are unchecked. So these values are this method's, and aren't known to be a real contact's.", "properties": {}}, "notes": ["arsenic's chemical potential is against its layers as r²SCAN relaxed them, which lie much further apart than in grey arsenic", "every interface is clean and at 0 K; the search lets the outer 3 to 4 Å of each crystal mix, which for a reactive metal can take up most or all of the contact, as that may be only 11 Å thick", "the search is short and can miss the lowest arrangement, and the barriers have no image lowering or band bending", "the k-mesh is shifted to leave out the zone's centre, so states at a band's very edge aren't sampled; a negative barrier means that the Fermi level lies in the band, and its size is rough", "VASP supplied the band edges' small steps from the k-mesh to the true extrema, and the spin–orbit shift"], "caution": "Some of these results are doubtful; see the notes after them.", "electron_barrier_eV": -0.24, "hole_barrier_eV": 0.49, "hse06_band_gap_eV": 0.25, "interface_energy_J_per_m2": 0.66, "interface_energy_with_no_reservoir_J_per_m2": 1.06, "values_are": "means over the cells", "cells_without_a_result": 0, "barrier_standard_error_eV": 0.1, "barrier_standard_error_is": "from the 0.14 eV by which such a contact's cells usually scatter", "chemical_potentials_against_the_elements_eV": {"In": -0.39, "As": -0.39, "Pt": -0.78, "Sn": -0.39}, "cells": [{"contact_face": "(100)", "contact_strains_percent": [-5.7, -5.7], "area_angstrom2": 37.3, "formula": "As18In16Pt10Sn16", "electron_barrier_eV": -0.15, "hole_barrier_eV": 0.4, "interface_energy_J_per_m2": 0.49, "k_mesh": [4, 4, 1], "largest_force_eV_per_angstrom": 0.042, "relaxation_settled": true, "thickest_mixed_layer_angstrom": 0.0, "contact_atoms": 26, "contact_atoms_over_3.6_angstrom_from_the_semiconductors": 18, "structure_from_the_learned_potential": {"lattice_angstrom": [[4.319, 4.319, 0.0], [-4.319, 4.319, 0.0], [2.158, -2.153, 40.769]], "species": ["Sn", "Sn", "Sn", "Sn", "Pt", "Pt", "As", "As", "In", "In", "As", "As", "In", "In", "As", "As", "In", "In", "As", "As", "In", "In", "As", "As", "In", "In", "As", "As", "In", "In", "As", "As", "In", "In", "As", "As", "In", "In", "As", "As", "Pt", "Pt", "Sn", "Sn", "Sn", "Sn", "Pt", "Pt", "Sn", "Sn", "Sn", "Sn", "Pt", "Pt", "Sn", "Sn", "Sn", "Sn", "Pt", "Pt"], "cartesian_positions_angstrom": [[-0.006, 6.47, -16.036], [-0.006, 2.152, -16.036], [-2.166, 4.312, -15.939], [2.153, 4.312, -15.939], [-0.005, 8.628, -14.413], [-0.005, 4.31, -14.413], [-0.002, 2.152, -12.991], [-0.001, 6.471, -12.991], [2.157, 2.147, -11.438], [2.157, 6.466, -11.438], [-2.158, 4.308, -9.917], [2.161, 4.308, -9.917], [0.001, 4.315, -8.396], [0.001, -0.004, -8.396], [0.001, 2.155, -6.867], [0.001, 6.474, -6.867], [-2.16, 2.16, -5.344], [2.16, 2.16, -5.344], [-2.16, 4.319, -3.818], [2.16, 4.319, -3.818], [4.319, 4.319, -2.29], [0.0, 4.319, -2.29], [0.0, 2.16, -0.764], [0.0, 6.478, -0.764], [-2.16, 2.16, 0.764], [2.16, 2.16, 0.764], [-2.16, 4.319, 2.29], [2.16, 4.319, 2.29], [4.319, 4.319, 3.818], [0.0, 4.319, 3.818], [0.0, 2.16, 5.344], [0.0, 6.478, 5.344], [2.159, 6.482, 6.872], [-2.16, 6.482, 6.872], [-2.16, 4.322, 8.396], [2.159, 4.322, 8.396], [-0.002, 4.331, 9.914], [-0.002, 0.012, 9.914], [-0.004, 6.49, 11.47], [-0.004, 2.17, 11.47], [-2.166, 2.166, 12.893], [2.153, 2.166, 12.893], [-2.168, 4.327, 14.419], [2.151, 4.327, 14.419], [-0.007, 2.166, 14.518], [-0.007, 6.484, 14.518], [4.312, 4.324, 16.192], [-0.006, 4.324, 16.192], [-0.006, 2.165, 17.92], [-0.006, 6.484, 17.92], [-2.166, 4.324, 17.889], [2.154, 4.324, 17.889], [2.155, 2.163, 19.626], [2.155, 6.482, 19.626], [2.154, 4.321, 21.33], [-2.165, 4.321, 21.33], [-0.004, 6.481, 21.363], [-0.004, 2.162, 21.363], [4.313, 4.319, 23.061], [-0.006, 4.319, 23.061]]}, "structure_relaxed_in_r2scan": {"lattice_angstrom": [[4.319, 4.319, 0.0], [-4.319, 4.319, 0.0], [2.16, -2.151, 40.732]], "species": ["Sn", "Sn", "Sn", "Sn", "Pt", "Pt", "As", "As", "In", "In", "As", "As", "In", "In", "As", "As", "In", "In", "As", "As", "In", "In", "As", "As", "In", "In", "As", "As", "In", "In", "As", "As", "In", "In", "As", "As", "In", "In", "As", "As", "Pt", "Pt", "Sn", "Sn", "Sn", "Sn", "Pt", "Pt", "Sn", "Sn", "Sn", "Sn", "Pt", "Pt", "Sn", "Sn", "Sn", "Sn", "Pt", "Pt"], "cartesian_positions_angstrom": [[-0.006, 6.472, -16.022], [-0.006, 2.153, -16.022], [-2.165, 4.313, -15.889], [2.154, 4.313, -15.889], [-0.005, 8.631, -14.38], [-0.005, 4.312, -14.38], [-0.001, 2.152, -12.997], [-0.001, 6.471, -12.997], [2.159, 2.152, -11.457], [2.159, 6.471, -11.457], [-2.16, 4.312, -9.924], [2.16, 4.312, -9.924], [-0.0, 4.315, -8.399], [-0.0, -0.004, -8.399], [0.0, 2.156, -6.872], [0.0, 6.475, -6.872], [-2.16, 2.16, -5.344], [2.16, 2.16, -5.344], [-2.16, 4.319, -3.818], [2.16, 4.319, -3.818], [4.319, 4.319, -2.29], [0.0, 4.319, -2.29], [0.0, 2.16, -0.764], [0.0, 6.478, -0.764], [-2.16, 2.16, 0.764], [2.16, 2.16, 0.764], [-2.16, 4.319, 2.29], [2.16, 4.319, 2.29], [4.319, 4.319, 3.818], [0.0, 4.319, 3.818], [0.0, 2.16, 5.344], [0.0, 6.478, 5.344], [2.159, 6.483, 6.872], [-2.16, 6.483, 6.872], [-2.162, 4.324, 8.399], [2.157, 4.324, 8.399], [-0.004, 4.329, 9.934], [-0.004, 0.01, 9.934], [-0.005, 6.489, 11.476], [-0.005, 2.17, 11.476], [-2.165, 2.168, 12.861], [2.154, 2.168, 12.861], [-2.165, 4.328, 14.372], [2.154, 4.328, 14.372], [-0.006, 2.168, 14.504], [-0.006, 6.487, 14.504], [4.313, 4.328, 16.194], [-0.006, 4.328, 16.194], [-0.005, 2.169, 17.9], [-0.005, 6.488, 17.9], [-2.165, 4.328, 17.863], [2.154, 4.328, 17.863], [2.155, 2.168, 19.609], [2.155, 6.487, 19.609], [2.154, 4.326, 21.317], [-2.164, 4.326, 21.317], [-0.005, 6.485, 21.355], [-0.005, 2.166, 21.355], [4.314, 4.325, 23.023], [-0.005, 4.325, 23.023]]}}, {"contact_face": "(100)", "contact_strains_percent": [-5.7, -5.7], "area_angstrom2": 93.3, "formula": "As40In45Pt21Sn46", "electron_barrier_eV": -0.32, "hole_barrier_eV": 0.57, "interface_energy_J_per_m2": 0.84, "k_mesh": [4, 4, 1], "largest_force_eV_per_angstrom": 0.043, "relaxation_settled": true, "thickest_mixed_layer_angstrom": 0.0, "contact_atoms": 67, "contact_atoms_over_3.6_angstrom_from_the_semiconductors": 51, "structure_from_the_learned_potential": {"lattice_angstrom": [[4.319, 8.638, 0.0], [-8.638, 4.319, 0.0], [3.361, 1.732, 42.888]], "species": ["Pt", "Pt", "Pt", "Pt", "Pt", "Sn", "Sn", "Sn", "Sn", "Sn", "Sn", "Sn", "Sn", "Pt", "In", "In", "In", "In", "In", "As", "As", "As", "As", "As", "In", "In", "In", "In", "In", "As", "As", "As", "As", "As", "In", "In", "In", "In", "In", "As", "As", "As", "As", "As", "In", "In", "In", "In", "In", "As", "As", "As", "As", "As", "In", "In", "In", "In", "In", "As", "As", "As", "As", "As", "In", "In", "In", "In", "In", "As", "As", "As", "As", "As", "In", "In", "In", "In", "In", "As", "As", "As", "As", "As", "In", "In", "In", "In", "In", "As", "As", "As", "As", "As", "In", "In", "In", "In", "In", "Sn", "Sn", "Sn", "Sn", "Sn", "Sn", "Sn", "Sn", "Pt", "Pt", "Pt", "Pt", "Pt", "Sn", "Sn", "Sn", "Sn", "Sn", "Sn", "Sn", "Sn", "Sn", "Sn", "Pt", "Pt", "Pt", "Pt", "Pt", "Sn", "Sn", "Sn", "Sn", "Sn", "Sn", "Sn", "Sn", "Sn", "Sn", "Pt", "Pt", "Pt", "Pt", "Pt", "Sn", "Sn", "Sn", "Sn", "Sn", "Sn", "Sn", "Sn", "Sn", "Sn"], "cartesian_positions_angstrom": [[-7.13, 6.08, -15.81], [-4.451, 2.68, -15.7], [2.496, 7.69, -15.608], [-3.468, 8.754, -15.477], [-1.028, 5.175, -15.442], [-0.464, 0.832, -14.12], [1.017, 3.796, -14.106], [-5.537, 4.654, -14.144], [-1.309, 9.582, -14.044], [-2.376, 3.191, -14.045], [-3.078, 6.49, -13.996], [0.38, 7.055, -13.939], [-4.575, 10.628, -13.704], [-7.43, 4.004, -12.38], [2.024, 6.417, -11.522], [-7.247, 6.604, -11.542], [-1.799, 6.545, -11.443], [-1.475, 10.7, -11.354], [-2.891, 2.259, -11.312], [2.184, 8.648, -10.044], [-6.513, 4.379, -9.989], [-2.032, 4.366, -9.943], [2.131, 4.291, -9.947], [-2.1, 8.619, -9.872], [-4.242, 4.358, -8.45], [4.297, 8.593, -8.422], [-4.315, 8.607, -8.419], [0.087, 8.627, -8.383], [0.046, 4.304, -8.304], [0.011, 10.821, -6.91], [-4.327, 6.474, -6.882], [-4.328, 10.767, -6.895], [0.002, 2.109, -6.871], [0.01, 6.487, -6.849], [2.16, 6.478, -5.344], [-2.16, 2.16, -5.344], [-2.16, 6.478, -5.344], [-2.16, 10.797, -5.344], [-6.478, 6.478, -5.344], [2.16, 8.638, -3.818], [-2.16, 4.319, -3.818], [-2.16, 8.638, -3.818], [-6.478, 4.319, -3.818], [2.16, 4.319, -3.818], [-4.319, 8.638, -2.29], [0.0, 0.0, -2.29], [0.0, 4.319, -2.29], [0.0, 8.638, -2.29], [-4.319, 4.319, -2.29], [-4.319, 10.797, -0.764], [0.0, 2.16, -0.764], [0.0, 6.478, -0.764], [-4.319, 2.16, -0.764], [-4.319, 6.478, -0.764], [-2.16, 6.478, 0.764], [-2.16, 10.797, 0.764], [-6.478, 6.478, 0.764], [2.16, 6.478, 0.764], [-2.16, 2.16, 0.764], [-2.16, 8.638, 2.29], [-6.478, 4.319, 2.29], [2.16, 4.319, 2.29], [2.16, 8.638, 2.29], [-2.16, 4.319, 2.29], [0.0, 4.319, 3.818], [0.0, 8.638, 3.818], [-4.319, 4.319, 3.818], [-4.319, 8.638, 3.818], [4.319, 8.638, 3.818], [0.0, 6.478, 5.344], [-4.319, 2.16, 5.344], [-4.319, 6.478, 5.344], [-4.319, 10.797, 5.344], [0.0, 2.16, 5.344], [-6.483, 6.487, 6.878], [2.156, 6.465, 6.862], [-2.153, 2.155, 6.858], [-2.161, 6.493, 6.857], [-2.163, 10.814, 6.864], [-2.063, 4.326, 8.374], [2.145, 8.625, 8.383], [-2.188, 8.648, 8.4], [-6.533, 4.323, 8.408], [2.153, 4.327, 8.437], [-4.273, 4.301, 9.754], [-0.021, 8.557, 9.88], [-4.328, 8.734, 9.95], [4.252, 8.632, 9.961], [0.03, 4.33, 10.016], [-0.053, 10.781, 11.305], [-4.297, 6.453, 11.31], [-0.075, 2.141, 11.561], [0.152, 6.512, 11.582], [-4.379, 10.839, 11.599], [-6.425, 5.858, 12.755], [-2.113, 11.572, 12.766], [-2.15, 6.397, 12.811], [-2.362, 2.103, 12.978], [2.258, 6.766, 13.446], [0.847, 8.955, 15.375], [-4.732, 9.277, 15.467], [-4.355, 12.875, 15.482], [0.422, 5.314, 15.49], [-2.047, 3.506, 15.494], [-1.156, 11.328, 15.514], [-2.844, 6.87, 15.513], [-6.192, 6.137, 15.574], [-4.138, 4.769, 16.852], [-0.623, 7.308, 17.037], [-3.316, 10.915, 17.117], [-1.633, 1.343, 17.133], [2.017, 3.948, 17.188], [0.186, 2.635, 18.664], [0.658, 5.65, 18.779], [-2.388, 6.054, 18.684], [-1.955, 9.102, 18.605], [-4.947, 9.574, 18.813], [4.04, 8.285, 18.774], [1.025, 8.65, 18.767], [-2.879, 3.091, 18.732], [-5.855, 3.523, 18.709], [-5.368, 6.486, 18.752], [2.361, 6.964, 20.519], [-0.276, 10.399, 20.438], [-7.157, 5.245, 20.451], [-1.098, 4.343, 20.45], [-3.625, 7.812, 20.445], [0.616, 5.666, 22.19], [1.07, 8.706, 22.191], [-1.95, 9.111, 22.177], [-5.867, 3.489, 22.144], [4.101, 8.249, 22.214], [0.182, 2.625, 22.163], [-2.825, 3.041, 22.145], [-2.368, 6.093, 22.166], [-5.412, 6.527, 22.132], [-4.968, 9.525, 22.182], [-1.505, 1.332, 23.924], [-4.131, 4.765, 23.819], [1.882, 3.906, 23.862], [-0.639, 7.452, 23.91], [-3.223, 10.817, 23.901], [1.098, 8.691, 25.709], [-2.81, 3.09, 25.568], [-5.797, 3.45, 25.637], [-5.459, 6.455, 25.512], [0.217, 2.597, 25.705], [0.647, 5.683, 25.582], [-2.403, 6.102, 25.497], [-1.902, 9.155, 25.739], [-5.033, 9.562, 25.533], [4.088, 8.199, 25.648]]}, "structure_relaxed_in_r2scan": {"lattice_angstrom": [[4.319, 8.638, 0.0], [-8.638, 4.319, 0.0], [3.355, 1.745, 42.921]], "species": ["Pt", "Pt", "Pt", "Pt", "Pt", "Sn", "Sn", "Sn", "Sn", "Sn", "Sn", "Sn", "Sn", "Pt", "In", "In", "In", "In", "In", "As", "As", "As", "As", "As", "In", "In", "In", "In", "In", "As", "As", "As", "As", "As", "In", "In", "In", "In", "In", "As", "As", "As", "As", "As", "In", "In", "In", "In", "In", "As", "As", "As", "As", "As", "In", "In", "In", "In", "In", "As", "As", "As", "As", "As", "In", "In", "In", "In", "In", "As", "As", "As", "As", "As", "In", "In", "In", "In", "In", "As", "As", "As", "As", "As", "In", "In", "In", "In", "In", "As", "As", "As", "As", "As", "In", "In", "In", "In", "In", "Sn", "Sn", "Sn", "Sn", "Sn", "Sn", "Sn", "Sn", "Pt", "Pt", "Pt", "Pt", "Pt", "Sn", "Sn", "Sn", "Sn", "Sn", "Sn", "Sn", "Sn", "Sn", "Sn", "Pt", "Pt", "Pt", "Pt", "Pt", "Sn", "Sn", "Sn", "Sn", "Sn", "Sn", "Sn", "Sn", "Sn", "Sn", "Pt", "Pt", "Pt", "Pt", "Pt", "Sn", "Sn", "Sn", "Sn", "Sn", "Sn", "Sn", "Sn", "Sn", "Sn"], "cartesian_positions_angstrom": [[-7.127, 6.08, -15.838], [-4.434, 2.674, -15.706], [2.504, 7.676, -15.63], [-3.462, 8.755, -15.479], [-1.024, 5.184, -15.431], [-0.438, 0.813, -14.134], [0.962, 3.768, -14.108], [-5.576, 4.63, -14.152], [-1.291, 9.551, -14.052], [-2.356, 3.163, -14.051], [-3.116, 6.471, -14.003], [0.403, 7.058, -13.92], [-4.544, 10.645, -13.752], [-7.468, 3.956, -12.358], [2.079, 6.42, -11.547], [-7.277, 6.586, -11.534], [-1.939, 6.571, -11.426], [-1.456, 10.71, -11.354], [-2.901, 2.279, -11.321], [2.17, 8.653, -10.045], [-6.496, 4.392, -9.977], [-2.037, 4.378, -9.931], [2.155, 4.286, -9.946], [-2.124, 8.65, -9.844], [-4.247, 4.364, -8.455], [4.297, 8.61, -8.447], [-4.327, 8.624, -8.391], [0.083, 8.621, -8.385], [0.058, 4.308, -8.326], [0.01, 10.824, -6.9], [-4.326, 6.476, -6.866], [-4.328, 10.794, -6.881], [0.002, 2.117, -6.867], [0.011, 6.482, -6.843], [2.16, 6.478, -5.344], [-2.16, 2.16, -5.344], [-2.16, 6.478, -5.344], [-2.16, 10.797, -5.344], [-6.478, 6.478, -5.344], [2.16, 8.638, -3.818], [-2.16, 4.319, -3.818], [-2.16, 8.638, -3.818], [-6.478, 4.319, -3.818], [2.16, 4.319, -3.818], [-4.319, 8.638, -2.29], [0.0, 0.0, -2.29], [0.0, 4.319, -2.29], [0.0, 8.638, -2.29], [-4.319, 4.319, -2.29], [-4.319, 10.797, -0.764], [0.0, 2.16, -0.764], [0.0, 6.478, -0.764], [-4.319, 2.16, -0.764], [-4.319, 6.478, -0.764], [-2.16, 6.478, 0.764], [-2.16, 10.797, 0.764], [-6.478, 6.478, 0.764], [2.16, 6.478, 0.764], [-2.16, 2.16, 0.764], [-2.16, 8.638, 2.29], [-6.478, 4.319, 2.29], [2.16, 4.319, 2.29], [2.16, 8.638, 2.29], [-2.16, 4.319, 2.29], [0.0, 4.319, 3.818], [0.0, 8.638, 3.818], [-4.319, 4.319, 3.818], [-4.319, 8.638, 3.818], [4.319, 8.638, 3.818], [0.0, 6.478, 5.344], [-4.319, 2.16, 5.344], [-4.319, 6.478, 5.344], [-4.319, 10.797, 5.344], [0.0, 2.16, 5.344], [-6.482, 6.48, 6.885], [2.158, 6.465, 6.867], [-2.151, 2.149, 6.866], [-2.162, 6.494, 6.861], [-2.159, 10.814, 6.868], [-2.06, 4.327, 8.358], [2.149, 8.62, 8.378], [-2.186, 8.652, 8.383], [-6.529, 4.319, 8.404], [2.164, 4.326, 8.42], [-4.262, 4.302, 9.764], [-0.023, 8.551, 9.883], [-4.32, 8.744, 9.954], [4.256, 8.612, 9.971], [0.038, 4.338, 10.0], [-0.031, 10.776, 11.289], [-4.278, 6.467, 11.288], [-0.046, 2.145, 11.505], [0.158, 6.503, 11.57], [-4.368, 10.831, 11.622], [-6.4, 5.859, 12.746], [-2.081, 11.597, 12.758], [-2.146, 6.396, 12.826], [-2.312, 2.146, 12.936], [2.232, 6.746, 13.464], [0.829, 8.912, 15.376], [-4.744, 9.276, 15.468], [-4.339, 12.924, 15.518], [0.409, 5.274, 15.491], [-2.078, 3.477, 15.477], [-1.164, 11.342, 15.517], [-2.842, 6.877, 15.522], [-6.172, 6.169, 15.555], [-4.144, 4.775, 16.846], [-0.608, 7.28, 17.045], [-3.333, 10.93, 17.124], [-1.674, 1.344, 17.146], [2.017, 3.94, 17.2], [0.171, 2.638, 18.67], [0.664, 5.637, 18.791], [-2.398, 6.048, 18.684], [-1.965, 9.098, 18.59], [-4.944, 9.566, 18.828], [4.022, 8.293, 18.786], [1.005, 8.637, 18.787], [-2.892, 3.101, 18.759], [-5.855, 3.518, 18.72], [-5.376, 6.474, 18.754], [2.36, 6.954, 20.532], [-0.288, 10.387, 20.469], [-7.167, 5.24, 20.475], [-1.096, 4.351, 20.48], [-3.638, 7.786, 20.472], [0.614, 5.67, 22.202], [1.068, 8.709, 22.202], [-1.963, 9.101, 22.189], [-5.881, 3.479, 22.162], [4.088, 8.255, 22.219], [0.176, 2.629, 22.184], [-2.829, 3.038, 22.159], [-2.366, 6.087, 22.187], [-5.418, 6.516, 22.148], [-4.968, 9.517, 22.179], [-1.518, 1.336, 23.928], [-4.131, 4.751, 23.826], [1.895, 3.913, 23.856], [-0.631, 7.457, 23.922], [-3.252, 10.82, 23.883], [1.094, 8.701, 25.737], [-2.81, 3.099, 25.605], [-5.81, 3.438, 25.647], [-5.456, 6.453, 25.52], [0.215, 2.609, 25.719], [0.665, 5.686, 25.61], [-2.405, 6.106, 25.516], [-1.918, 9.172, 25.741], [-5.039, 9.588, 25.557], [4.077, 8.209, 25.671]]}}], "notes_on_the_results": {"notes": ["in cell 1 the two interfaces together are rich in the semiconductor's anions, as the search could choose among a face's endings and add atoms; a real contact with fewer to draw on could have another barrier", "at electron barriers under 0.11 eV the Fermi level is inside r²SCAN's own conduction band, whose electrons may hold the barrier up", "the search could add or remove atoms at the chemical potentials given, as if from a reservoir, and the interface energy includes what that gained; had the two crystals been their only source, with pure elements left over, the same cells would give 1.06 J/m², or less if those elements reacted in turn"]}, "run_times": ["structure search with the learned potential PET-MAD, 3 runs (60 to 152 atoms): 419 to 1,244 s each on 16 vCPUs (AMD EPYC, Intel Xeon).", "r²SCAN relaxation in our DFT code, 2 runs (60 to 152 atoms): 65 to 362 s each on 16 vCPUs (AMD EPYC, Intel Xeon).", "r²SCAN single point in our DFT code (60 atoms): 244 s on 16 vCPUs (Intel Xeon).", "r²SCAN single point in our DFT code (152 atoms): 286 s on 60 vCPUs (Intel Xeon)."]}